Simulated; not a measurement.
{"material": "LaRh₂ on GaN(10-10)", "family": "contacts to nitride semiconductors", "design": {"semiconductor": "GaN", "face": "(10-10)", "contact": "LaRh2"}, "name": "LaRh₂ on GaN(10-10)", "semiconductor": "GaN", "semiconductor_face": "(10-10)", "contact": "LaRh2", "contact_structure": "relaxed from COD 1539384", "contact_space_group": "Fd-3m", "spin": "none, so any magnetic order is left out", "terminating_element": null, "segregated_element": null, "method": "Periodic cells of alternating semiconductor and contact, each with two interfaces and its own orientation of the contact, which takes the strain. The learned potential PET-MAD chose each cell's endings and arrangement. Our DFT code then relaxed all but the semiconductor's middle in r²SCAN (PAW, 480 eV). A barrier joins r²SCAN's Fermi level to the bulk's HSE06 band edges through the electrostatic potential in that middle, with spin–orbit coupling in the valence edge. It and the interface energy are means of the cell's two interfaces. The interface energy is against the bulk semiconductor and the strained contact, whose strain energy is the learned potential's, at the chemical potentials given, which are in the middle of any range that is left free, and against the pure element for any added atoms. That with no reservoir has each cell at the potentials that favour it least, of those that the two crystals allow. A relaxation has settled once its forces are under 0.12 eV/Å and the next step promises under 0.03 eV, or once they are under 0.35 eV/Å and two steps have gained under 0.03 eV.", "check_against_measurements": {"summary": "This method failed its comparison with measurements on such contacts. Against published electron barriers of 13 contacts on GaN and AlN, it was 1.16 eV off (root mean square), though studies of n-type and p-type layers differ by more than that among themselves. Within one study, the difference between two contacts was 1.00 eV off, which is worse than the 0.42 eV of predicting none. AlGaN₂, BN, most compounds and interface energies are unchecked. That comparison came before the search was made to favour stoichiometric faces, and a rerun of most of its cases was still worse than predicting none. The calculated gaps of GaN and AlN are 3.15 and 5.61 eV, against a measured 3.43 (Liu et al., MRS Proceedings) and 6.02 (Physical Review B 82, 075208, 2010). So these values are this method's, and aren't known to be a real contact's.", "properties": {}}, "notes": ["with one cell, the barrier is that of the arrangement found, and another search could give a different one", "every interface is clean and at 0 K; the search lets the outer 3 to 4 Å of each crystal mix, which for a reactive metal can take up most or all of the contact, as that may be only 11 Å thick", "the search is short and can miss the lowest arrangement, and the barriers have no image lowering or band bending", "the k-mesh is shifted to leave out the zone's centre, so states at a band's very edge aren't sampled; a negative barrier means that the Fermi level lies in the band, and its size is rough", "VASP supplied the band edges' small steps from the k-mesh to the true extrema, and the spin–orbit shift", "in choosing the cells, any more or less N than a stoichiometric face has was priced at whichever end of the semiconductor's range of chemical potentials favours it least"], "electron_barrier_eV": 1.32, "hole_barrier_eV": 1.84, "hse06_band_gap_eV": 3.15, "interface_energy_J_per_m2": 0.97, "interface_energy_with_no_reservoir_J_per_m2": 1.43, "values_are": "means over the cells", "cells_without_a_result": 0, "barrier_standard_error_eV": 0.29, "barrier_standard_error_is": "from the difference between a cell's two interfaces", "chemical_potentials_against_the_elements_eV": {"Ga": -0.65, "N": -0.65, "La": -1.1, "Rh": -0.55}, "cells": [{"contact_face": "(111)", "contact_strains_percent": [2.1, -4.0], "area_angstrom2": 49.7, "formula": "Ga47La15N48Rh26", "electron_barrier_eV": 1.32, "hole_barrier_eV": 1.84, "interface_energy_J_per_m2": 0.97, "rough_electron_barriers_at_the_semiconductors_upper_and_lower_faces_from_the_field_in_its_middle_eV": [1.03, 1.61], "k_mesh": [6, 4, 1], "largest_force_eV_per_angstrom": 0.071, "relaxation_settled": true, "thickest_mixed_layer_angstrom": 0.0, "contact_atoms": 41, "contact_atoms_over_3.6_angstrom_from_the_semiconductors": 30, "structure_from_the_learned_potential": {"lattice_angstrom": [[0.0, 5.194, 0.0], [-9.565, 0.0, 0.0], [4.429, 0.876, 38.294]], "species": ["Rh", "Rh", "Rh", "Rh", "Rh", "Rh", "La", "La", "Rh", "Rh", "La", "La", "N", "N", "Ga", "Ga", "N", "Ga", "Ga", "N", "N", "N", "Ga", "N", "Ga", "Ga", "N", "Ga", "N", "N", "Ga", "N", "Ga", "N", "Ga", "Ga", "N", "Ga", "N", "Ga", "N", "Ga", "N", "Ga", "N", "Ga", "N", "Ga", "N", "Ga", "N", "Ga", "N", "Ga", "N", "Ga", "N", "Ga", "N", "Ga", "N", "Ga", "N", "Ga", "N", "Ga", "N", "Ga", "N", "Ga", "N", "Ga", "N", "Ga", "N", "Ga", "N", "Ga", "N", "Ga", "N", "Ga", "N", "Ga", "Ga", "N", "N", "Ga", "N", "Ga", "N", "N", "N", "Ga", "Ga", "N", "Ga", "Ga", "Ga", "N", "N", "Ga", "N", "Ga", "Ga", "N", "N", "La", "La", "Rh", "Rh", "La", "Rh", "Rh", "Rh", "Rh", "Rh", "Rh", "La", "La", "Rh", "Rh", "La", "La", "Rh", "Rh", "Rh", "Rh", "Rh", "Rh", "La", "La", "Rh", "Rh", "La", "La"], "cartesian_positions_angstrom": [[-3.453, 1.508, -14.87], [-3.458, 4.116, -14.819], [-8.263, 4.107, -14.716], [-5.874, 2.81, -14.766], [-8.258, 1.514, -14.689], [-1.069, 0.219, -14.586], [-5.926, 0.2, -13.356], [-0.729, 2.846, -12.587], [-2.799, 0.263, -12.533], [-7.406, 2.816, -12.446], [-4.013, 2.791, -12.083], [-7.992, 0.237, -10.698], [-7.977, 2.932, -10.365], [-1.647, 3.214, -10.226], [-1.736, 5.207, -10.229], [-4.661, 5.211, -10.084], [-4.739, 3.285, -9.948], [-0.056, 2.588, -9.262], [-6.368, 2.603, -9.226], [-0.165, 0.636, -9.231], [-6.258, 0.656, -9.198], [-3.166, 0.68, -9.094], [-3.133, 2.613, -9.08], [-9.565, 3.231, -7.422], [-0.026, 5.192, -7.403], [-6.367, 5.191, -7.377], [-6.4, 3.236, -7.376], [-3.18, 5.204, -7.288], [-3.168, 3.253, -7.278], [-7.985, 0.632, -6.481], [-7.981, 2.593, -6.463], [-4.795, 0.641, -6.413], [-4.802, 2.597, -6.434], [-1.573, 0.642, -6.407], [-1.564, 2.593, -6.417], [-4.786, -0.001, -4.585], [-4.787, 3.239, -4.595], [-1.589, -0.001, -4.582], [-1.586, 3.24, -4.589], [-7.973, 0.002, -4.619], [-7.976, 3.234, -4.618], [-6.377, 2.599, -3.682], [-6.377, 0.642, -3.682], [-3.188, 2.599, -3.682], [-3.188, 0.642, -3.682], [0.0, 2.599, -3.682], [0.0, 0.642, -3.682], [-3.188, 0.002, -1.841], [-3.188, 3.239, -1.841], [0.0, 0.002, -1.841], [0.0, 3.239, -1.841], [-6.377, 0.002, -1.841], [-6.377, 3.239, -1.841], [-4.783, 2.599, -0.92], [-4.783, 0.642, -0.92], [-1.594, 2.599, -0.92], [-1.594, 0.642, -0.92], [-7.971, 2.599, -0.92], [-7.971, 0.642, -0.92], [-1.594, 0.002, 0.92], [-1.594, 3.239, 0.92], [-7.971, 0.002, 0.92], [-7.971, 3.239, 0.92], [-4.783, 0.002, 0.92], [-4.783, 3.239, 0.92], [-3.188, 2.599, 1.841], [-3.188, 0.642, 1.841], [0.0, 2.599, 1.841], [0.0, 0.642, 1.841], [-6.377, 2.599, 1.841], [-6.377, 0.642, 1.841], [0.0, 0.002, 3.682], [0.0, 3.239, 3.682], [-6.377, 0.002, 3.682], [-6.377, 3.239, 3.682], [-3.188, 0.002, 3.682], [-3.188, 3.239, 3.682], [-1.585, 2.595, 4.581], [-1.589, 0.642, 4.599], [-7.97, 2.602, 4.614], [-7.972, 0.64, 4.619], [-4.791, 2.597, 4.577], [-4.788, 0.646, 4.588], [-4.794, 5.194, 6.409], [-1.571, 5.195, 6.433], [-4.811, 3.242, 6.416], [-1.564, 3.24, 6.419], [-7.982, 5.202, 6.458], [-7.969, 3.241, 6.488], [-3.187, 2.585, 7.248], [-3.196, 0.643, 7.288], [-6.376, 0.65, 7.37], [-9.559, 0.637, 7.408], [-6.364, 2.611, 7.391], [-0.008, 2.596, 7.391], [-3.198, 3.251, 9.026], [-3.202, 5.182, 9.101], [-6.345, 5.233, 9.189], [-0.017, 5.216, 9.282], [-0.022, 3.246, 9.29], [-6.341, 3.244, 9.319], [-1.709, 2.631, 10.089], [-1.643, 0.663, 10.083], [-7.982, 2.51, 10.12], [-4.637, 2.566, 10.131], [-4.755, 0.608, 10.156], [-7.945, 0.562, 10.221], [-2.989, 0.71, 12.102], [-6.222, 4.34, 12.124], [-3.266, 3.313, 12.352], [-8.111, 1.342, 12.364], [-0.156, 3.685, 12.78], [-0.081, 1.105, 14.543], [-7.336, 2.512, 14.596], [-4.827, 3.746, 14.585], [-2.331, 4.863, 14.706], [-7.315, 5.073, 14.64], [-2.405, 2.329, 14.715], [-4.85, 1.144, 15.763], [-9.638, 3.666, 16.306], [-1.598, 1.063, 16.869], [-6.411, 3.739, 16.844], [-3.299, 3.707, 17.394], [-7.88, 1.1, 17.395], [-0.755, 4.982, 19.075], [-5.545, 2.398, 19.062], [-0.755, 2.39, 19.062], [-5.551, 5.005, 19.111], [-3.175, 1.098, 19.034], [-7.925, 3.691, 19.111], [-3.216, 3.692, 20.728], [-7.824, 1.096, 20.756], [-9.493, 3.696, 21.286], [-4.678, 1.101, 21.358], [-1.462, 1.097, 21.712], [-6.234, 3.692, 22.142]]}, "structure_relaxed_in_r2scan": {"lattice_angstrom": [[0.0, 5.194, 0.0], [-9.565, 0.0, 0.0], [4.424, 0.862, 38.281]], "species": ["Rh", "Rh", "Rh", "Rh", "Rh", "Rh", "La", "La", "Rh", "Rh", "La", "La", "N", "N", "Ga", "Ga", "N", "Ga", "Ga", "N", "N", "N", "Ga", "N", "Ga", "Ga", "N", "Ga", "N", "N", "Ga", "N", "Ga", "N", "Ga", "Ga", "N", "Ga", "N", "Ga", "N", "Ga", "N", "Ga", "N", "Ga", "N", "Ga", "N", "Ga", "N", "Ga", "N", "Ga", "N", "Ga", "N", "Ga", "N", "Ga", "N", "Ga", "N", "Ga", "N", "Ga", "N", "Ga", "N", "Ga", "N", "Ga", "N", "Ga", "N", "Ga", "N", "Ga", "N", "Ga", "N", "Ga", "N", "Ga", "Ga", "N", "N", "Ga", "N", "Ga", "N", "N", "N", "Ga", "Ga", "N", "Ga", "Ga", "Ga", "N", "N", "Ga", "N", "Ga", "Ga", "N", "N", "La", "La", "Rh", "Rh", "La", "Rh", "Rh", "Rh", "Rh", "Rh", "Rh", "La", "La", "Rh", "Rh", "La", "La", "Rh", "Rh", "Rh", "Rh", "Rh", "Rh", "La", "La", "Rh", "Rh", "La", "La"], "cartesian_positions_angstrom": [[-3.424, 1.518, -14.87], [-3.441, 4.13, -14.832], [-8.276, 4.112, -14.72], [-5.881, 2.81, -14.802], [-8.28, 1.525, -14.692], [-1.061, 0.227, -14.54], [-5.972, 0.215, -13.426], [-0.754, 2.884, -12.57], [-2.827, 0.277, -12.536], [-7.432, 2.835, -12.449], [-4.118, 2.81, -12.138], [-8.005, 0.248, -10.682], [-7.971, 2.961, -10.345], [-1.623, 3.223, -10.226], [-1.748, 5.21, -10.226], [-4.657, 5.229, -10.126], [-4.735, 3.283, -9.963], [-0.045, 2.602, -9.248], [-6.358, 2.608, -9.219], [-0.162, 0.646, -9.22], [-6.262, 0.656, -9.195], [-3.167, 0.678, -9.085], [-3.13, 2.614, -9.104], [-9.562, 3.238, -7.405], [-0.026, 5.196, -7.392], [-6.36, 5.193, -7.38], [-6.393, 3.24, -7.367], [-3.181, 5.2, -7.291], [-3.165, 3.251, -7.289], [-7.98, 0.639, -6.478], [-7.976, 2.596, -6.458], [-4.792, 0.644, -6.412], [-4.793, 2.596, -6.437], [-1.576, 0.644, -6.404], [-1.57, 2.593, -6.419], [-4.786, -0.001, -4.589], [-4.786, 3.239, -4.595], [-1.589, -0.001, -4.584], [-1.586, 3.241, -4.588], [-7.973, 0.003, -4.62], [-7.975, 3.237, -4.612], [-6.377, 2.599, -3.682], [-6.377, 0.642, -3.682], [-3.188, 2.599, -3.682], [-3.188, 0.642, -3.682], [0.0, 2.599, -3.682], [0.0, 0.642, -3.682], [-3.188, 0.002, -1.841], [-3.188, 3.239, -1.841], [0.0, 0.002, -1.841], [0.0, 3.239, -1.841], [-6.377, 0.002, -1.841], [-6.377, 3.239, -1.841], [-4.783, 2.599, -0.92], [-4.783, 0.642, -0.92], [-1.594, 2.599, -0.92], [-1.594, 0.642, -0.92], [-7.971, 2.599, -0.92], [-7.971, 0.642, -0.92], [-1.594, 0.002, 0.92], [-1.594, 3.239, 0.92], [-7.971, 0.002, 0.92], [-7.971, 3.239, 0.92], [-4.783, 0.002, 0.92], [-4.783, 3.239, 0.92], [-3.188, 2.599, 1.841], [-3.188, 0.642, 1.841], [0.0, 2.599, 1.841], [0.0, 0.642, 1.841], [-6.377, 2.599, 1.841], [-6.377, 0.642, 1.841], [0.0, 0.002, 3.682], [0.0, 3.239, 3.682], [-6.377, 0.002, 3.682], [-6.377, 3.239, 3.682], [-3.188, 0.002, 3.682], [-3.188, 3.239, 3.682], [-1.585, 2.595, 4.582], [-1.589, 0.643, 4.598], [-7.971, 2.602, 4.62], [-7.972, 0.641, 4.62], [-4.793, 2.596, 4.579], [-4.788, 0.646, 4.586], [-4.796, 5.194, 6.41], [-1.574, 5.195, 6.434], [-4.816, 3.244, 6.412], [-1.565, 3.242, 6.413], [-7.984, 5.202, 6.463], [-7.971, 3.241, 6.492], [-3.19, 2.589, 7.249], [-3.198, 0.647, 7.282], [-6.376, 0.652, 7.37], [-9.562, 0.64, 7.405], [-6.362, 2.61, 7.398], [-0.019, 2.595, 7.395], [-3.201, 3.258, 9.012], [-3.205, 5.186, 9.099], [-6.344, 5.234, 9.196], [-0.027, 5.216, 9.288], [-0.033, 3.245, 9.283], [-6.342, 3.244, 9.315], [-1.734, 2.643, 10.126], [-1.646, 0.666, 10.079], [-7.992, 2.501, 10.089], [-4.622, 2.573, 10.155], [-4.76, 0.607, 10.16], [-7.95, 0.566, 10.22], [-2.997, 0.637, 12.107], [-6.258, 4.346, 12.126], [-3.274, 3.251, 12.376], [-8.084, 1.411, 12.346], [-0.168, 3.654, 12.825], [-0.077, 1.136, 14.544], [-7.32, 2.484, 14.631], [-4.842, 3.726, 14.555], [-2.33, 4.869, 14.714], [-7.301, 5.099, 14.618], [-2.467, 2.3, 14.735], [-4.842, 1.128, 15.817], [-9.591, 3.676, 16.289], [-1.552, 1.065, 16.862], [-6.393, 3.744, 16.841], [-3.251, 3.695, 17.388], [-7.882, 1.108, 17.408], [-0.748, 4.974, 19.063], [-5.52, 2.396, 19.04], [-0.747, 2.397, 19.05], [-5.529, 4.998, 19.092], [-3.152, 1.096, 19.053], [-7.909, 3.693, 19.084], [-3.179, 3.685, 20.72], [-7.808, 1.092, 20.74], [-9.466, 3.685, 21.271], [-4.676, 1.099, 21.347], [-1.458, 1.086, 21.671], [-6.208, 3.686, 22.103]]}}], "notes_on_the_results": {"notes": ["the search could add or remove atoms at the chemical potentials given, as if from a reservoir, and the interface energy includes what that gained; had the two crystals been their only source, with pure elements left over, the same cells would give 1.43 J/m², or less if those elements reacted in turn"]}, "run_times": ["structure search with the learned potential PET-MAD (136 atoms): 835 s on 16 vCPUs (AMD EPYC).", "r²SCAN relaxation in our DFT code (136 atoms): 296 s on 16 vCPUs (AMD EPYC).", "r²SCAN single point in our DFT code (136 atoms): 1,790 s on 16 vCPUs (AMD EPYC)."]}